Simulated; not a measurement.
{"formula": "Sc2Cu3", "space_group": "Fdd2", "property": "plasma frequency and Fermi velocity", "method": {"name": "r²SCAN", "program": "The DFT code and BoltzTraP2 26.3.1", "known_error": "In our tests on 28 metals, its plasma frequencies missed the measured ones by 13% in the median and were mostly too high, most of all in the magnets Fe and FeSn, at 1.7 and 2.6 times the measured."}, "notes": ["BoltzTraP2 interpolated the bands from 520 irreducible k-points. The sums over the Fermi surface are at 300 K, without spin–orbit coupling. The plasma frequency is Drude's, unscreened. All electrons are taken to have one mean free path λ, which isn't calculated. Correlations that make electrons heavier are left out."], "structure": {"cell": {"a": 8.748, "b": 14.456, "c": 5.107}, "sites": [["Sc", "16b", 0.0793, 0.2, 0], ["Cu", "8a", 0, 0, 0.197], ["Cu", "16b", 0.0719, 0.1239, 0.5028]], "relaxed_in": "r²SCAN", "starting_structure": "a calculated one from the Alexandria database"}, "values": {"plasma_frequency_eV": 2.94, "rms_fermi_velocity_1e5_m_per_s": 2.58, "resistivity_times_mean_free_path_1e-16_ohm_m2": 16.0, "lowest_plasma_frequency_eV": 2.79, "highest_plasma_frequency_eV": 3.03, "resistivity_times_mean_free_path_along_best_axis_1e-16_ohm_m2": 14.0, "resistivity_times_mean_free_path_along_worst_axis_1e-16_ohm_m2": 18.2}, "ground_state": {"method": "r²SCAN", "program": "dft", "energy_above_hull_meV_per_atom": 58, "magnetic_order": "none"}, "notes_on_the_results": {"notes": ["The plasma frequency is 3.03 eV along a, 2.99 along b and 2.79 along c, with a root mean square of 2.94. On their own k-mesh, these sums have 0.80 states per eV and atom at the Fermi level.", "The resistivity times λ is 14.0 × 10⁻¹⁶ Ω m² along a, 16.3 along b and 18.2 along c, with a harmonic mean of 16.0."]}, "run_times": {"this_property": ["r²SCAN single point with band energies, 5 runs (10 atoms, 288 k-points): from 12 s (bands at 88 k-points) to 31 s (bands at 520 k-points) on 16 vCPUs (AMD EPYC), summing to 1.9 min.", "BoltzTraP2, band interpolation and Boltzmann transport, 3 runs (10 atoms, 9 bands): from 4 s (88 irreducible k-points) to 5 s (254 irreducible k-points) on 4 vCPUs (AMD EPYC), summing to 13 s.", "Together these used 31 vCPU-minutes."]}}